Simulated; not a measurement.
{"formula": "InAs", "space_group": "Fm-3m", "property": "electron–phonon coupling and superconductivity", "method": {"name": "Harmonic phonons and their coupling to the electrons by linear response in r²SCAN, without spin–orbit coupling, and then the isotropic Eliashberg equations, with an assumed μ* of 0.13, the conventional value (arXiv:cond-mat/9604124), which we take at the phonons' root mean square energy", "program": "dft", "known_error": "In our tests on 39 superconductors it gave 0.3 to 5.5 times the measured transition temperature, and typically 1.3 times, on 20 its λ was typically 1.5 times the value inferred from experiment, and a few metals that hardly superconduct, or don't, got transitions of up to 12 K."}, "notes": ["The mesh of phonons stands for a supercell 16 Å wide. The electrons' smearing of 0.4 eV, with which the phonons were calculated, can hide a weak charge-density wave. For the sums over the Fermi surface, the phonons and their coupling were interpolated onto a much denser mesh.", "Our own script gets the gap at 0 K, which is Δ and not 2Δ, from the isotropic transition by Mitrović's fit, the coherence length from that gap, and the penetration depth from λ and the plasma energy, as means over directions for a crystal without defects.", "The remaining notes are on the crystal's structure and ground state.", "A real form can lie above another if it is made at high pressure or temperature. DFT can also misrank two forms, as r²SCAN puts rutile above anatase, and hcp Co above bcc."], "values": {"electron_phonon_coupling_lambda": 1.11, "lambda_by_the_element_that_moves": {"In": 0.4, "As": 0.71}, "three_lowest_branches_share_of_lambda_percent": 67, "most_strongly_coupled_share_of_the_zone_that_gives_half_of_lambda_percent": 29, "superconducting_temperature_K": 8.1, "superconducting_temperature_at_other_mu_star_K": {"0.10": 9.5, "0.16": 6.7}, "superconducting_temperature_anisotropic_K": 9.2, "superconducting_temperature_by_mcmillans_formula_K": 8.0, "superconducting_temperature_by_allen_and_dynes_formula_K": 8.6, "superconducting_gap_meV": 1.4, "gap_spread_percent": 57, "london_penetration_depth_nm": 42, "coherence_length_nm": 61, "sommerfeld_coefficient_with_phonon_enhancement_mJ_per_K2_per_mol_of_formula_units": 5.6, "states_of_both_spins_at_fermi_level_per_eV_per_atom": 0.56, "plasma_energy_eV": 6.8, "root_mean_square_fermi_speed_1e6_m_per_s": 0.85, "coupling_weighted_logarithmic_mean_phonon_energy_meV": 9.8, "coupling_weighted_root_mean_square_phonon_energy_meV": 11, "lambda_times_mean_square_phonon_energy_meV2": 150, "phonon_energy_below_which_half_of_lambda_lies_meV": 9.8, "highest_phonon_energy_meV": 21}, "structure": {"cell": {"a": 5.685}, "sites": [["In", "4a", 0, 0, 0], ["As", "4b", 0.5, 0.5, 0.5]], "relaxed_in": "r²SCAN", "starting_structure": "a calculated one from the Materials Project"}, "ground_state": {"method": "r²SCAN", "program": "dft", "energy_above_hull_meV_per_atom": 241, "magnetic_order": "none"}, "notes_on_the_results": {"notes": ["The anisotropic transition temperature is from equations that let the gap vary over the Fermi surface, and follow the density of states away from the Fermi level. At a quarter of that temperature, the middle 90% of the states at the Fermi level have gaps of 1.26 to 2.10 meV, a spread of 57% of their mean.", "With an eighth of the points on the mesh for the Fermi surface, λ comes out within 1%, and the transition 0.1 K higher. The full mesh's density of states is within 3% of the converged one. The phonons' own mesh wasn't refined.", "The remaining notes are on the crystal's structure and ground state.", "The crystal lies 241 meV per atom above another structure of this formula, a measured one (COD 1537448) in space group F-43m."]}, "run_times": {"this_property": ["r²SCAN single point (2 atoms, 6×6×6 k-mesh): 6 s on 4 vCPUs (AMD EPYC).", "r²SCAN relaxation, 2 runs (2 atoms, 2 steps): 7 s (2,000 k-points) and 8 s (17×17×17 k-mesh) on 4 vCPUs.", "r²SCAN DFPT electron–phonon coupling with its ground state, Boltzmann resistivity and Eliashberg equations (2 atoms, 12×12×12 k-mesh, 4×4×4 q-mesh, 30×30×30 fine k- and q-mesh): 1.8 min on 16 vCPUs (AMD EPYC).", "Together these used 29 vCPU-minutes."]}}